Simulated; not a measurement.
{"formula": "La2MgMnO6", "space_group": "R-3", "property": "Raman spectrum", "method": {"name": "harmonic modes at Γ, from force constants by displacements in r²SCAN+U, and Raman tensors by perturbation theory in PBEsol, with Placzek's formula for a powder's areas at 532 nm and 300 K, off resonance", "program": "The DFT code, with our own scripts for the modes, their symmetries and their areas", "known_error": "In our tests on 11 magnets with a gap, ten of them with a U, half of 62 measured Raman lines were met within 1.2%, and nine in ten within 3.8%."}, "notes": ["Strongest means of largest area. Widths aren't calculated, and a narrow line may stand taller.", "At third order the DFT code takes a magnet only in a GGA without a U, whose gap is usually far too narrow, and the response may then be several times too large. So the lines' areas, the permittivity and any longitudinal frequency are unsettled, and nothing that rests on them counts as a value.", "Only a few kinds of bond are examined in naming a mode's motion, so it may also stretch others.", "The magnetic order has less symmetry than the atoms, and the modes are averaged over its domains, so any splitting that it causes is left out.", "Scattering by magnons is left out.", "The remaining notes are on the crystal's structure and ground state.", "In our tests on oxides, the gap in r²SCAN with a U missed measured ones by 0.5 eV on average, and was about as often too wide as too narrow.", "r²SCAN+U can choose the wrong magnetic order, or give one to a crystal that really has none."], "caution": "Some of these results are doubtful; see the notes after them.", "structure": {"cell": {"a": 5.517, "c": 13.282}, "sites": [["La", "6c", 0, 0, 0.2505], ["Mg", "3a", 0, 0, 0], ["Mn", "3b", 0, 0, 0.5], ["O", "18f", 0.0138, 0.4483, 0.2479]], "relaxed_in": "r²SCAN+U (U = 1.7 eV on Mn)", "starting_structure": "a calculated one from the Materials Project"}, "values": {"lines_allowed_by_symmetry": 8, "strongest_line_cm-1": null, "strongest_line_percent_of_area": null, "strongest_line_efficiency_1e-9_per_cm_per_sr": null, "total_efficiency_1e-9_per_cm_per_sr": null, "lines": [{"frequency_cm-1": 46, "symmetry": "Eg", "area_percent_of_strongest": null, "kinetic_energy_and_motion": "O 84%, La 16%"}, {"frequency_cm-1": 120, "symmetry": "Ag", "area_percent_of_strongest": null, "kinetic_energy_and_motion": "La 99%"}, {"frequency_cm-1": 164, "symmetry": "Eg", "area_percent_of_strongest": null, "kinetic_energy_and_motion": "La 84%, O 16%"}, {"frequency_cm-1": 258, "symmetry": "Ag", "area_percent_of_strongest": null, "kinetic_energy_and_motion": "O 100%"}, {"frequency_cm-1": 397, "symmetry": "Ag", "area_percent_of_strongest": null, "kinetic_energy_and_motion": "O 99%"}, {"frequency_cm-1": 443, "symmetry": "Eg", "area_percent_of_strongest": null, "kinetic_energy_and_motion": "O 100%"}, {"frequency_cm-1": 546, "symmetry": "Eg", "area_percent_of_strongest": null, "kinetic_energy_and_motion": "O 100%; stretches Mn–O"}, {"frequency_cm-1": 720, "symmetry": "Ag", "area_percent_of_strongest": null, "kinetic_energy_and_motion": "O 100%; stretches Mn–O"}], "optical_modes_by_where_symmetry_allows_them": {"Raman": "4Ag + 4Eg", "infrared": "5Au + 5Eu"}, "mean_electronic_permittivity_in_PBEsol": null}, "ground_state": {"method": "r²SCAN+U", "program": "dft", "energy_above_hull_meV_per_atom": 0, "magnetic_order": "antiferromagnetic"}, "notes_on_the_results": {"notes": ["Its lines under 50 cm⁻¹ aren't counted among the strongest, in the shares or in the efficiencies. They lie close to the laser's own line, and their areas go nearly as the inverse square of an unsure frequency. As calculated, and in percent of the strongest line above 50 cm⁻¹, the area is 170 at 46 cm⁻¹.", "By the unsettled areas, the line of largest area above 50 cm⁻¹, at 443 cm⁻¹ and of symmetry Eg, has an efficiency of 337 × 10⁻⁹ per cm and steradian, and 26% of the area of all the lines above 50 cm⁻¹. Together, they have 1299 × 10⁻⁹ per cm and steradian.", "The line at 720 cm⁻¹ is 88% as strong as the strongest, so a small error could make them change places.", "With a least direct gap of only 1.92 eV in PBEsol, the Raman strengths are rough, and in our test a gap of 1.2 eV gave ZnO the wrong strongest line. They grow fast as a gap narrows, so any error in the gap shows in them, and a laser of 2.33 eV that is near the real gap, or above it, gives other strengths, by resonance.", "A separate calculation of its harmonic spectrum, by frozen waves, found no imaginary mode at its own wavevectors."]}, "run_times": {"this_property": ["r²SCAN+U finite-difference Γ-point phonons with their ground state (20 atoms, 36 k-points, spin-polarised): 26 min on 16 vCPUs (AMD EPYC).", "PBEsol single point (20 atoms, 36 k-points, spin-polarised): 11 s on 4 vCPUs (AMD EPYC).", "PBEsol single point (20 atoms, 168 k-points, spin-polarised): 13 s on 16 vCPUs (AMD EPYC).", "PBEsol DFPT Raman tensors and χ⁽²⁾ with their ground state (20 atoms, 60 k-points, 144-point k-mesh for the field's response in a reduced basis, spin-polarised): 63 min on 16 vCPUs (AMD EPYC).", "PBEsol single point with band energies, 2 runs (20 atoms, 168 k-points, spin-polarised): 14 s (bands at 61 k-points) and 26 s (bands at 156 k-points) on 16 vCPUs (AMD EPYC).", "Together these used 24 vCPU-hours."]}}